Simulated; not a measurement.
{"title": "Selective deposition: Hf(NMe₂)₄ [tetrakis(dimethylamido)hafnium] on a layer of the inhibitor EtOH [ethanol] on amorphous TiO₂ with 4.1 OH per nm²", "layer": {"each_molecule_binds_by": "EtOH + OH* → C₂H₅O* + H₂O", "molecules_in_the_full_cell": 6, "molecules_per_nm2": 4.1, "note": "The layer is taken as given here, whether or not it would form and last at a process's temperature."}, "notation": "A star marks what is bound to the surface, and an inhibitor's group is written as its formula in square brackets.", "series": [{"series": "Selective deposition: Hf(NMe₂)₄ [tetrakis(dimethylamido)hafnium] on a layer of EtOH [ethanol] on each surface", "what_changes": "the surface"}, {"series": "Selective deposition: each precursor on a layer of EtOH [ethanol] on amorphous TiO₂ with 4.1 OH per nm²", "what_changes": "the precursor"}, {"series": "Selective deposition: Hf(NMe₂)₄ [tetrakis(dimethylamido)hafnium] on a layer of each inhibitor on amorphous TiO₂ with 4.1 OH per nm²", "what_changes": "the inhibitor"}], "method": {"slab": "The slab is a free film of fixed area, which a learned potential quenched from the melt and r²SCAN+rVV10 relaxed. Its lower part is held, and its back is bare. r²SCAN+rVV10 chose the places of three split water molecules on top, and found none of the potential's annealed forms lower. Learned potentials proposed the layer's packing. For this record DFT relaxed all but the 47 held atoms of the slab's 153 (Ti₃₆C₁₂H₃₀O₇₅), in a periodic cell of 13.00 by 13.00 Å at 120° (1.46 nm²) that is 30 Å high. Those atoms and that height are the full layer's.", "dft": "Plane-wave PAW DFT, with a cutoff of 540 eV (around which the plane waves fade out), the Γ point alone, Gaussian smearing of 0.01 eV and a dipole correction. Each gas is one molecule in a box, at the same cutoff. Structures were converged on r²SCAN+rVV10's own forces, to 0.05 eV/Å, or at worst 0.1, unless a doubt says otherwise, by our optimiser, in which a learned potential only chooses the next point. Each energy is then a single point with a search for lower electronic states, magnetic ones included. The values in HSE06-D3(BJ), optB88-vdW and rev-vdW-DF2 are such single points on r²SCAN+rVV10's structures, and not those methods' own minima or saddles.", "search": "The structures were proposed by the potential PET-MAD (PET-MAD-S 1.6, learned from r²SCAN without spin), with D3(BJ) added. For binding, the whole precursor was dropped on the layer from up to 28 starts, and the lowest were briefly annealed with the layer. A reaction's own start counts as bound too, unless the potential's way in to it has a hump that would hinder it. A lower start behind such a hump is noted, or listed as a reaction if it binds by over 1.8 eV. Each search's energies count from the lowest, in DFT, of a few forms of the layer alone, among them any lower one that it had itself made. These reactions were searched, unless a note says otherwise: the sort that is fastest on the clean face and up to two others, at the roomiest places that the layer leaves, and the likeliest of a few sorts of attack on the inhibitor. For each, the precursor was lowered into the layer from up to 28 starts, held with its bonds half made, and annealed. The lowest structures were climbed to saddles, or scanned along those bonds. Where the top was low, the precursor was also drawn back out by stages, to look for a higher point on its way in. DFT then converged the best path's top and its products, but didn't follow the path between them. A saddle has a negative curvature in DFT along the reacting bonds, and may have soft unstable motions besides. Where none was reached, the top is a structure that springs held, without the springs' energy, which can lie above or below the true saddle. Where the way in has a top too, the values are for the one whose free energy at 500 K is estimated to be higher, and each rate takes whichever is higher by its own method and temperature. A second learned potential also annealed some of the best structures, and its structure is used where DFT found that clearly lower. A lower pose or path, or another reaction altogether, may exist.", "states": "All of these are r²SCAN+rVV10's, unless a key names another method. An atom's number is its place in the cell, and a bonded neighbour is any atom within about 1.3 times the sum of the covalent radii, which at a saddle can be a mere contact. Energies count from the surface before the step, with any arriving gas far away. A slab's gap and edges are those of the whole thin slab at its k-points, surface states and underside included, so they aren't the material's own. The dipole is the whole cell's, and is positive where its positive end is on top. The room above a site is the mean distance to the inhibitors' nearest heavy atom from points 1.5, 3 and 4.5 Å above it, each counted up to 6 Å. Positions are those of the precursor and the atoms that hold it, with the vacuum along +z.", "rates": "Rates are by transition-state theory, from each named method's energies on r²SCAN+rVV10's structures, with a value for each temperature. The spread is the range of the methods' logarithms. rev-vdW-DF2 and optB88-vdW are close kin, so their agreement shows little. Gases are ideal, with their translation, rigid rotation, symmetry number and spin. Estimated vibrations come from a rule of ours, which turns a gas's rigid motions into soft vibrations and is fitted to calculated ones, so their prefactors are only typical ones. On 919 calculated states, most of them outside that fit, it misses the free energy's thermal part by 12% on average (about 13-fold in a rate at 280 °C), and by far more with bulky ligands, so it's shifted to match a like calculated state where there is one. For a bulky precursor that is bonded or reacting on an insulator's layer, that shift instead comes from fits of ours to how tightly its structure is held, made on about 4,000 calculated states. With each face left out in turn, they miss those states' thermal part by 5% on average (about threefold in a rate at 250 °C). They're less sure in the most crowded states, and at a top that is no saddle. Every site is taken to cover 0.2 nm², to match the calculated one, to ignore its neighbours and to trap each molecule that strikes it while it's empty. Desorption follows from that by detailed balance. “At once” marks a constant over kT/h, about 10¹³ s⁻¹, where this theory fails and no spread is given. A reaction's rate is how fast an unreacted site is converted for good, if that were its only reaction. A product can fall back until its by-product leaves, or until a further step uses it up, which is assumed to take a second. Only the time that a site spends unreacted is counted, so a rate can exceed that step's. The rate includes the wait for a molecule, so it can't exceed the collisions, and methods that all reach that limit may still differ on the barrier. Tunnelling, other conformers and a weakly bound molecule's free gliding are left out, so the spread isn't the whole error. These are single steps on an ideal face, and not rates of growth."}, "known_errors": ["This method's transition states missed our check against measurements: r²SCAN+rVV10 put 18 of 19, mostly of small molecules on silicon and metals, lower against the gas than experiments do, and was off by 0.38 eV on average (76% of their mean size, or 3.7 decades in a rate at 250 °C), and rev-vdW-DF2 by 0.30 eV (59%). A second check judged r²SCAN+rVV10's mean errors by pass marks that we fixed beforehand. Its measurements are mostly of small molecules, and its desorptions mostly of weakly bound ones, near 200 K. The 55 free-energy barriers to desorption from metals were 22% off, mostly too high, which passes, but is no better than guessing one value for all (rev-vdW-DF2 was 30% off, mostly too low, and misses). Without Au and Ag r²SCAN+rVV10's error is 32%, which would miss. The 31 on bare oxides and graphite were 18% off, which passes (rev-vdW-DF2 was 29% off, and misses). The 20 prefactors of desorption were 1.5 decades off, mostly too high, which only just passes, but is no better than guessing one value for all. The 16 free-energy barriers to a first reaction on metals were 26% off, mostly too low, which misses (rev-vdW-DF2 was 26% off, mostly too low, and misses). The 14 free-energy barriers to a layer's decomposition on metals were 51% off, mostly too high, which misses, and is no better than guessing one value for all (rev-vdW-DF2 was 50% off, and misses). The worst was four times too high, in a perfect layer that left its fragments no free site, and 3 more layers gave no value. The 10 chances that a precursor reacts at a collision were 4.2 decades off, too high in 8, which misses, and is no better than guessing one value for all (rev-vdW-DF2 was 4.0 decades off, too high in 8, and misses). About half of those references are our estimates from the dose that saturates a face, whereas the calculation is for its best site. The 12 chances that H₂ or CH₄ reacts at a collision with a metal were 1.6 decades off, too high in 12, which passes (rev-vdW-DF2 was 1.0 decades off, too high in 10, and passes). The 43 full layers' densities were 27% off, which misses. On metals the outcome was right for 42 of 43 molecules that react on heating, and 18 of 27 that leave whole, which misses. Another 5 of its slowest cases hadn't ended. No rate was checked for a precursor of Mo, Ru or Hf, on a native oxide, or for any precursor on a layer.", "The layer is one packing in a small periodic cell, on an ideal slab, and a missing molecule repeats in every cell. A real layer has a range of gaps, and boundaries and dirt, and can spread aside to make room. A co-reactant can also change it, as by hydrolysing a silane's remaining ligands. So these numbers don't say whether a real film grows. No barrier in a layer has been checked against a measurement.", "Forty cases on layers were searched again, from another seed and with twice the effort. In r²SCAN+rVV10, 76 bound states moved by 0.06 eV on average (5% of the binding), and three were lower by 0.2 to 0.9 eV. 126 reactions' tops moved by 0.15 eV (13% of their mean distance from the gas's level): 12 were lower by 0.2 to 1.3 eV, and 14 higher by 0.2 to 1.0. So the fastest rate at 250 °C moved over a hundredfold on 17 of 75 faces. Both searches share their potentials and their rules for sites, and can miss the same path.", "Outside the rates, energies are electronic ones, extrapolated to no smearing, with no zero-point, thermal or entropy terms and no spin–orbit coupling. They hold for this slab and coverage, and the slab's size wasn't varied for this case.", "These are calculated steps on ideal slabs, and no forecast of whether or where a film grows, even where the methods agree. A rule that we built on such steps called 22 of 50 published cases of selective deposition rightly (44%), where always saying “no selectivity” gets 25."], "on_the_full_layer": {"the_layer_alone": {"room_above_the_roomiest_site_Å": 3.4, "gap_eV": {"r²SCAN+rVV10": 2.99, "HSE06-D3(BJ)": 4.15}, "band_edges_from_the_vacuum_eV": {"r²SCAN+rVV10": {"highest_filled": -6.23, "lowest_empty": -3.24}, "HSE06-D3(BJ)": {"highest_filled": -6.96, "lowest_empty": -2.81}}, "dipole_e_Å": 1.33}, "binding": {"value": {"quantity": "adsorption energy of the whole precursor, which is negative where it binds", "eV": {"r²SCAN+rVV10": -1.7, "HSE06-D3(BJ)": -1.67, "optB88-vdW": -1.81, "rev-vdW-DF2": -1.34}, "agreement": "The slab's 4 methods with dispersion agree on the sign, and span 0.47 eV, or 28% of r²SCAN+rVV10's value."}, "held_by": "bonding of its Hf to an inhibitor's O and bonding of its N to the face's Ti", "shortest_distances_Å": {"its N to the face's Ti": 2.13, "its Hf to an inhibitor's O": 2.19}, "height_of_its_Hf_above_the_undisturbed_layer's_highest_heavy_atom_Å": 0.2, "bader_charge_of_the_bound_molecule_e": 0.15}, "reactions": [{"sort": "an attack at the O that anchors the inhibitor, with a ligand going to the face's Ti", "equation": "[C₂H₅O]* + Hf(NMe₂)₄ → NMe₂* + [C₂H₅O]Hf(NMe₂)₃", "outcome": "Its products lie above any top that was found, so it rises to them.", "values": [{"quantity": "reaction energy with its last product in the gas, from the layer and the gas apart", "eV": {"r²SCAN+rVV10": -0.09, "HSE06-D3(BJ)": -0.1, "optB88-vdW": -0.08, "rev-vdW-DF2": -0.08}, "agreement": "The slab's 4 methods with dispersion agree on the sign, and span 0.02 eV, about a value near zero."}], "states": [{"state": "the surface without what leaves", "energy_eV": -0.09, "lengths_Å": {"N156–Ti66": 1.87}, "bonded_neighbours_Å": {"Ti66": "O24 1.82, O38 1.83, O73 1.86, N156 1.87", "N156": "C155 1.44, C157 1.45, Ti66 1.87"}, "bader_charges_e": {"Ti66": 2.21, "N156": -1.19}, "gap_eV": {"r²SCAN+rVV10": 1.98, "HSE06-D3(BJ)": 3.02}, "dipole_e_Å": 1.37}], "positions_Å": {"the surface without what leaves": "O24 6.90 8.11 15.70; O38 4.11 9.12 16.53; Ti66 5.19 7.69 16.15; O73 4.43 6.69 14.78; C155 6.40 6.05 18.34; N156 5.25 6.67 17.72; C157 3.98 6.19 18.21; H158 6.43 6.28 19.41; H159 6.38 4.96 18.21; H160 7.32 6.43 17.88; H161 3.15 6.68 17.68; H162 3.86 6.40 19.28; H163 3.89 5.10 18.06"}}], "not_searched": ["The layer leaves no site for exchange of its NMe₂ with the face's O–H.", "The clean face's reaction Hf(NMe₂)₄ → Hf(NMe₂)₃* + NMe₂* wasn't searched here."], "rates": {"celsius": [150, 250, 350], "gas_pressure_Pa": 10, "log10_collisions_with_a_site_per_second": [4.1, 4.1, 4.0], "the_whole_molecule": {"vibrations": "estimated", "entropy_of_adsorption_J_per_mol_K_at_250_C_and_1_bar": -290, "desorption": {"log10_prefactor_per_second_at_250_C": 23.0, "arrhenius_activation_energy_eV_at_250_C": {"r²SCAN+rVV10": 1.59, "rev-vdW-DF2": 1.23, "optB88-vdW": 1.7, "HSE06-D3(BJ)": 1.56}, "log10_rate_constant_per_second": {"r²SCAN+rVV10": [4.1, 7.7, 10.2], "rev-vdW-DF2": [8.3, 11.2, 13.0], "optB88-vdW": [2.8, 6.7, 9.3], "HSE06-D3(BJ)": [4.4, 8.0, 10.4], "spread": [5.5, 4.5, 3.7]}}, "log10_share_of_sites_taken_if_it_did_not_react": {"r²SCAN+rVV10": [-0.3, -3.6, -6.1], "rev-vdW-DF2": [-4.2, -7.1, -9.0], "optB88-vdW": [0.0, -2.6, -5.2], "HSE06-D3(BJ)": [-0.5, -3.9, -6.3], "spread": [4.2, 4.5, 3.8]}}, "reactions": [{"equation": "[C₂H₅O]* + Hf(NMe₂)₄ → NMe₂* + [C₂H₅O]Hf(NMe₂)₃, where the inhibitor's group is in square brackets", "note": "Its energy rises all the way to its products, with no transition state.", "vibrations": "estimated", "log10_chance_that_a_colliding_molecule_reacts_before_it_leaves": {"r²SCAN+rVV10": [-0.2, -0.3, -0.4], "rev-vdW-DF2": [-0.2, -0.3, -0.4], "optB88-vdW": [-0.3, -0.4, -0.4], "HSE06-D3(BJ)": [-0.2, -0.3, -0.3], "spread": [0.1, 0.1, 0.1]}, "log10_rate_per_site_per_second": {"r²SCAN+rVV10": [3.8, 3.8, 3.7], "rev-vdW-DF2": [3.9, 3.8, 3.6], "optB88-vdW": [2.8, 3.7, 3.6], "HSE06-D3(BJ)": [3.9, 3.8, 3.7], "spread": [1.1, 0.1, 0.1]}}]}}, "on_the_layer_with_one_molecule_missing": {"the_layer_alone": {"room_above_the_roomiest_site_Å": 3.4, "gap_eV": {"r²SCAN+rVV10": 3.01, "HSE06-D3(BJ)": 4.18}, "band_edges_from_the_vacuum_eV": {"r²SCAN+rVV10": {"highest_filled": -6.4, "lowest_empty": -3.39}, "HSE06-D3(BJ)": {"highest_filled": -7.15, "lowest_empty": -2.97}}, "dipole_e_Å": 1.25}, "binding": {"value": {"quantity": "adsorption energy of the whole precursor, which is negative where it binds", "eV": {"r²SCAN+rVV10": -1.78, "HSE06-D3(BJ)": -1.75, "optB88-vdW": -1.86, "rev-vdW-DF2": -1.35}, "agreement": "The slab's 4 methods with dispersion agree on the sign, and span 0.51 eV, or 29% of r²SCAN+rVV10's value."}, "held_by": "bonding of its N to the face's Ti, bonding of its Hf to an inhibitor's O and bonding of its Hf to the face's O", "shortest_distances_Å": {"its Hf to the face's O": 2.46, "its Hf to an inhibitor's O": 2.26, "its N to the face's Ti": 2.12}, "height_of_its_Hf_above_the_undisturbed_layer's_highest_heavy_atom_Å": -0.6, "bader_charge_of_the_bound_molecule_e": 0.17}, "reactions": [{"sort": "exchange of its NMe₂ with the face's O–H", "equation": "O–H* + Hf(NMe₂)₄ → O–Hf(NMe₂)₃* + HNMe₂", "outcome": "DFT converged a saddle, which in the learned potential leads from the whole precursor to the products. On the way in between the inhibitors, the potential found no hump that lay above both its own top of the reaction and a level 1.1 eV under the gas.", "values": [{"quantity": "energy of the saddle, from the layer and the gas apart", "eV": {"r²SCAN+rVV10": -0.59, "HSE06-D3(BJ)": -0.54, "optB88-vdW": -0.62, "rev-vdW-DF2": -0.13}, "agreement": "The slab's 4 methods with dispersion agree on the sign, and span 0.49 eV, or 83% of r²SCAN+rVV10's value."}, {"quantity": "barrier, from the bound precursor to the saddle", "eV": {"r²SCAN+rVV10": 1.19, "HSE06-D3(BJ)": 1.21, "optB88-vdW": 1.24, "rev-vdW-DF2": 1.21}, "agreement": "The slab's 4 methods with dispersion span 0.05 eV, or 4% of r²SCAN+rVV10's value."}, {"quantity": "that top less the same reaction's on the clean face, each from its own reactants apart, in its own cell and at its own best site, which needn't be the same one", "eV": {"r²SCAN+rVV10": 1.6, "HSE06-D3(BJ)": 1.79, "optB88-vdW": 1.56, "rev-vdW-DF2": 1.63}, "agreement": "The slab's 4 methods with dispersion agree on the sign, and span 0.23 eV, or 14% of r²SCAN+rVV10's value."}, {"quantity": "reaction energy with all the products on the surface, from the layer and the gas apart", "eV": {"r²SCAN+rVV10": -2.37, "HSE06-D3(BJ)": -2.35, "optB88-vdW": -2.36, "rev-vdW-DF2": -1.83}, "agreement": "The slab's 4 methods with dispersion agree on the sign, and span 0.54 eV, or 23% of r²SCAN+rVV10's value."}, {"quantity": "reaction energy with its last product in the gas, from the layer and the gas apart", "eV": {"r²SCAN+rVV10": -1.54, "HSE06-D3(BJ)": -1.67, "optB88-vdW": -1.65, "rev-vdW-DF2": -1.3}, "agreement": "The slab's 4 methods with dispersion agree on the sign, and span 0.37 eV, or 24% of r²SCAN+rVV10's value."}], "states": [{"state": "the reaction's top", "energy_eV": -0.59, "lengths_Å": {"H107–N150": 2.28, "Hf148–O84": 2.39, "O100–H107": 0.98, "Hf148–N150": 2.19}, "height_of_its_Hf_above_the_undisturbed_layer's_highest_heavy_atom_Å": -0.8, "bonded_neighbours_Å": {"O84": "Ti49 1.78, Ti80 1.94, Hf148 2.39", "O100": "H107 0.98, Ti49 1.95, Ti28 2.08", "H107": "O100 0.98", "Hf148": "N168 2.07, N159 2.07, N177 2.10, N150 2.19, O84 2.39, O90 2.46", "N150": "C151 1.45, C149 1.45, Hf148 2.19"}, "bader_charges_e": {"O84": -1.15, "O100": -1.25, "H107": 0.62, "Hf148": 2.52, "N150": -1.25}, "gap_eV": {"r²SCAN+rVV10": 0.5, "HSE06-D3(BJ)": 1.39}, "dipole_e_Å": 0.95}, {"state": "the products on the surface", "energy_eV": -2.37, "lengths_Å": {"H107–N150": 1.02, "Hf148–O84": 2.23, "O100–H107": 3.18, "Hf148–N150": 2.44}, "height_of_its_Hf_above_the_undisturbed_layer's_highest_heavy_atom_Å": -0.9, "bonded_neighbours_Å": {"O84": "Ti49 1.86, Ti80 1.93, Hf148 2.23", "O100": "Ti49 1.76, Ti28 1.98, Ti19 2.46", "H107": "N150 1.02", "Hf148": "N177 2.06, N159 2.07, N168 2.07, N150 2.44, O84 2.23, O90 2.34", "N150": "H107 1.02, C149 1.47, C151 1.48, Hf148 2.44"}, "bader_charges_e": {"O84": -1.23, "O100": -1.11, "H107": 0.37, "Hf148": 2.53, "N150": -1.1}, "gap_eV": {"r²SCAN+rVV10": 1.27, "HSE06-D3(BJ)": 2.25}, "dipole_e_Å": 1.29}, {"state": "the surface without what leaves", "energy_eV": -1.54, "lengths_Å": {"Hf148–O84": 2.29}, "height_of_its_Hf_above_the_undisturbed_layer's_highest_heavy_atom_Å": -1.1, "bonded_neighbours_Å": {"O84": "Ti49 1.87, Ti80 1.89, Hf148 2.29", "O100": "Ti49 1.76, Ti28 1.94", "Hf148": "N168 2.02, N177 2.04, N159 2.06, O90 2.12, O84 2.29"}, "bader_charges_e": {"O84": -1.22, "O100": -1.08, "Hf148": 2.5}, "gap_eV": {"r²SCAN+rVV10": 1.07, "HSE06-D3(BJ)": 2.05}, "dipole_e_Å": 1.32}]}, {"sort": "an attack at the O that anchors the inhibitor, with a ligand going to the face's Ti", "equation": "[C₂H₅O]* + Hf(NMe₂)₄ → NMe₂* + [C₂H₅O]Hf(NMe₂)₃", "outcome": "Its products lie above any top that was found, so it rises to them.", "doubts": ["Its way in between the inhibitors wasn't followed all the way from the gas, and may have a higher point."], "values": [{"quantity": "reaction energy with its last product in the gas, from the layer and the gas apart", "eV": {"r²SCAN+rVV10": 0.02, "HSE06-D3(BJ)": 0.03, "optB88-vdW": 0.02, "rev-vdW-DF2": 0.0}, "agreement": "The slab's 4 methods with dispersion span 0.03 eV."}], "states": [{"state": "the surface without what leaves", "energy_eV": 0.02, "lengths_Å": {"N150–Ti66": 1.88}, "bonded_neighbours_Å": {"Ti66": "O73 1.83, O38 1.83, O24 1.86, N150 1.88", "N150": "C149 1.44, C151 1.44, Ti66 1.88"}, "bader_charges_e": {"Ti66": 2.22, "N150": -1.19}, "gap_eV": {"r²SCAN+rVV10": 1.88, "HSE06-D3(BJ)": 2.91}, "dipole_e_Å": 1.34}], "positions_Å": {"the surface without what leaves": "O24 6.84 8.07 15.72; O38 4.17 9.18 16.47; Ti66 5.09 7.63 16.15; O73 4.33 6.70 14.78; C149 4.36 5.51 18.18; N150 5.01 6.74 17.80; C151 5.63 7.45 18.90; H152 3.62 5.69 18.98; H153 3.85 5.06 17.33; H154 5.09 4.78 18.56; H155 6.11 8.37 18.54; H156 6.41 6.84 19.38; H157 4.89 7.74 19.66"}}], "not_searched": ["The clean face's reaction Hf(NMe₂)₄ → Hf(NMe₂)₃* + NMe₂* wasn't searched here."], "rates": {"celsius": [150, 250, 350], "gas_pressure_Pa": 10, "log10_collisions_with_a_site_per_second": [4.1, 4.1, 4.0], "the_whole_molecule": {"vibrations": "estimated", "entropy_of_adsorption_J_per_mol_K_at_250_C_and_1_bar": -304, "desorption": {"log10_prefactor_per_second_at_250_C": 23.7, "arrhenius_activation_energy_eV_at_250_C": {"r²SCAN+rVV10": 1.67, "rev-vdW-DF2": 1.24, "optB88-vdW": 1.75, "HSE06-D3(BJ)": 1.64}, "log10_rate_constant_per_second": {"r²SCAN+rVV10": [3.8, 7.6, 10.2], "rev-vdW-DF2": [8.9, 11.8, "at once"], "optB88-vdW": [2.8, 6.8, 9.5], "HSE06-D3(BJ)": [4.2, 7.9, 10.4], "spread": [6.1, 5.0, null]}}, "log10_share_of_sites_taken_if_it_did_not_react": {"r²SCAN+rVV10": [-0.2, -3.5, -6.1], "rev-vdW-DF2": [-4.8, -7.7, -9.6], "optB88-vdW": [0.0, -2.8, -5.5], "HSE06-D3(BJ)": [-0.3, -3.8, -6.4], "spread": [4.8, 4.9, 4.1]}}, "reactions": [{"equation": "O–H* + Hf(NMe₂)₄ → O–Hf(NMe₂)₃* + HNMe₂", "vibrations": "estimated", "over_its_transition_state_from_the_bound_molecule": {"log10_prefactor_per_second_at_250_C": 13.1, "log10_rate_constant_per_second": {"r²SCAN+rVV10": [-1.3, 1.4, 3.3], "rev-vdW-DF2": [-1.6, 1.2, 3.1], "optB88-vdW": [-1.9, 0.9, 2.9], "HSE06-D3(BJ)": [-1.5, 1.2, 3.1], "spread": [0.6, 0.5, 0.4]}}, "log10_rate_per_site_per_second_if_it_were_the_only_reaction": {"r²SCAN+rVV10": [-1.5, -2.1, -2.9], "rev-vdW-DF2": [-6.4, -6.5, -6.5], "optB88-vdW": [-1.9, -1.8, -2.6], "HSE06-D3(BJ)": [-1.9, -2.6, -3.3], "spread": [4.9, 4.7, 3.9]}}, {"equation": "[C₂H₅O]* + Hf(NMe₂)₄ → NMe₂* + [C₂H₅O]Hf(NMe₂)₃, where the inhibitor's group is in square brackets", "note": "Its energy rises all the way to its products, with no transition state.", "vibrations": "estimated", "log10_chance_that_a_colliding_molecule_reacts_before_it_leaves": {"r²SCAN+rVV10": [-1.1, -1.1, -1.1], "rev-vdW-DF2": [-0.9, -0.9, -0.9], "optB88-vdW": [-1.2, -1.1, -1.1], "HSE06-D3(BJ)": [-1.3, -1.2, -1.2], "spread": [0.4, 0.3, 0.3]}, "log10_rate_per_site_per_second_if_it_were_the_only_reaction": {"r²SCAN+rVV10": [2.5, 3.0, 3.0], "rev-vdW-DF2": [3.2, 3.2, 3.1], "optB88-vdW": [1.7, 3.0, 3.0], "HSE06-D3(BJ)": [2.6, 2.9, 2.9], "spread": [1.5, 0.3, 0.2]}}]}}, "notes_on_the_results": {"doubts": ["This is one patch of 1.5 nm² of one glass, whose sites differ from each other and from other patches'. It has a hollow about 5 Å deep. In r²SCAN+rVV10 its three water molecules gain 1.35, 1.05 and 0.44 eV in turn, so the last is too weakly bound to stay even in moist air, and the second would probably desorb in a hot, dry reactor."]}, "run_times": ["annealing of the layer with the learned potential PET-MAD and D3(BJ), 2 runs (147 to 153 atoms): 309 to 655 s each on 16 vCPUs (Intel Xeon).", "search for the precursor's poses on the layer with the learned potential PET-MAD and D3(BJ), 2 runs (184 to 190 atoms): 788 to 1,202 s each on 16 vCPUs (AMD EPYC, Intel Xeon).", "search for the precursor's reaction in the layer with the learned potential PET-MAD and D3(BJ), 3 runs (184 to 190 atoms): 3,643 to 4,796 s each on 16 vCPUs (Intel Xeon).", "r²SCAN+rVV10 relaxation of a molecule in the DFT code, with the learned potential PET-MAD choosing the steps, 3 runs (36 to 37 atoms): 101 to 237 s each on 16 vCPUs (AMD EPYC, Intel Xeon).", "r²SCAN+rVV10 single point of a molecule in the DFT code, with a search for lower electronic states, 3 runs (36 to 37 atoms): 54 to 188 s each on 16 vCPUs (AMD EPYC, Intel Xeon).", "r²SCAN+rVV10 relaxation, with the learned potential PET-MAD choosing the steps, 19 runs (147 to 190 atoms): 34 to 1,300 s each on 16 vCPUs (AMD EPYC, Intel Xeon).", "anneals by molecular dynamics, and relaxations with a learned potential, and not DFT, 5 runs (184 to 190 atoms): 80 to 193 s each on one shared H100.", "r²SCAN+rVV10 single point, with a search for lower electronic states, 13 runs (147 to 190 atoms): 125 to 493 s each on 16 vCPUs (AMD EPYC, Intel Xeon).", "r²SCAN+rVV10 held relaxation, with the learned potential PET-MAD choosing the steps, 4 runs (184 to 190 atoms): 82 to 254 s each on 16 vCPUs (AMD EPYC, Intel Xeon).", "rev-vdW-DF2 single point, with a search for lower electronic states, 3 runs (147 to 184 atoms): 52 to 121 s each on 16 vCPUs (AMD EPYC).", "optB88-vdW single point, with a search for lower electronic states, 3 runs (147 to 184 atoms): 73 to 191 s each on 16 vCPUs (AMD EPYC, Intel Xeon).", "HSE06-D3(BJ) single point, with a search for lower electronic states, 3 runs (147 to 184 atoms): 445 to 1,216 s each on 16 vCPUs (AMD EPYC, Intel Xeon).", "rev-vdW-DF2 single point of a molecule in the DFT code, with a search for lower electronic states, 3 runs (36 to 37 atoms): 31 to 68 s each on 16 vCPUs (AMD EPYC, Intel Xeon).", "optB88-vdW single point of a molecule in the DFT code, with a search for lower electronic states, 3 runs (36 to 37 atoms): 23 to 69 s each on 16 vCPUs (AMD EPYC, Intel Xeon).", "HSE06-D3(BJ) single point of a molecule in the DFT code, with a search for lower electronic states (37 atoms): 22 s on one H200.", "HSE06-D3(BJ) single point of a molecule in the DFT code, with a search for lower electronic states, 2 runs (36 atoms): 53 to 89 s each on 16 vCPUs (AMD EPYC).", "rev-vdW-DF2 single points on 4 structures in the DFT code, with a search for lower electronic states (190 atoms): 263 s on 16 vCPUs (AMD EPYC).", "optB88-vdW single points on 4 structures in the DFT code, with a search for lower electronic states (190 atoms): 259 s on 16 vCPUs (AMD EPYC).", "HSE06-D3(BJ) single points on 4 structures in the DFT code, with a search for lower electronic states (190 atoms): 4,198 s on 16 vCPUs (Intel Xeon).", "r²SCAN+rVV10 search for a saddle in the DFT code, with the learned potential PET-MAD choosing the steps (184 atoms): 297 s on 16 vCPUs (Intel Xeon).", "r²SCAN+rVV10 relaxation of a molecule in the DFT code, with the learned potential PET-MAD choosing the steps (10 atoms): 20 s on 8 vCPUs (AMD EPYC).", "r²SCAN+rVV10 single point of a molecule in the DFT code, with a search for lower electronic states (10 atoms): 21 s on 8 vCPUs (AMD EPYC).", "rev-vdW-DF2 single point of a molecule in the DFT code, with a search for lower electronic states (10 atoms): 14 s on 8 vCPUs (AMD EPYC).", "optB88-vdW single point of a molecule in the DFT code, with a search for lower electronic states (10 atoms): 15 s on 8 vCPUs (AMD EPYC).", "HSE06-D3(BJ) single point of a molecule in the DFT code, with a search for lower electronic states (10 atoms): 18 s on 8 vCPUs (AMD EPYC).", "rev-vdW-DF2 single points on 7 structures in the DFT code, with a search for lower electronic states (184 atoms): 1,994 s on 16 vCPUs (Intel Xeon).", "optB88-vdW single points on 7 structures in the DFT code, with a search for lower electronic states (184 atoms): 1,902 s on 16 vCPUs (Intel Xeon).", "HSE06-D3(BJ) single points on 7 structures in the DFT code, with a search for lower electronic states (184 atoms): 9,734 s on 16 vCPUs (Intel Xeon)."]}